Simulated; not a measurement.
{"formula": "K3NaAu2As2", "space_group": "Pm", "property": "effective masses", "method": {"name": "r²SCAN+rVV10 without spin–orbit coupling or phonons, as the bare bands' conductivity masses, averaged over each edge's carriers at 300 K", "program": "The DFT code and BoltzTraP2 26.3.1", "known_error": "In our tests against HSE06 with spin–orbit coupling, r²SCAN's mean masses were 8% off for the electrons of 12 semiconductors and 13% off for the holes of nine, which were mostly too light."}, "notes": ["A carrier's mass is the harmonic mean over directions.", "The distance to the next band is the least at one k-point, among the states within 0.1 eV of the edge.", "Spin–orbit coupling on its heavy atoms can change the masses markedly.", "Coordinates of k are in the reciprocal axes of the conventional cell."], "caution": "The crystal's structure or ground state is in some doubt; see the notes after the results.", "structure": {"cell": {"a": 5.97, "b": 6.033, "c": 6.237, "beta": 104.42}, "sites": [["K", "1a", 0, 0, 0], ["K", "1a", 0.3589, 0, 0.6668], ["K", "1b", 0.0684, 0.5, 0.3447], ["Na", "1b", 0.7062, 0.5, 0.6751], ["Au", "2c", 0.5348, 0.2501, 0.1837], ["As", "1a", 0.7986, 0, 0.452], ["As", "1b", 0.2924, 0.5, 0.8967]], "relaxed_in": "r²SCAN+rVV10", "starting_structure": "a calculated one from the Open Quantum Materials Database"}, "values": {"electron_mass_mₑ": 0.29, "electron_masses_by_direction_mₑ": {"along b": 0.13, "at 16° from [10−1]": 0.67, "at 18° from [101]": 0.86}, "electron_density_of_states_mass_mₑ": 0.4, "effective_density_of_conduction_states_at_300_K_per_cm3": 6.4e+18, "conduction_bottom_at": "Γ", "distance_to_the_next_conduction_band_eV": 0.57, "hole_mass_mₑ": 1.8, "hole_masses_by_direction_mₑ": {"along b": 1.3, "at 8° from the normal to the ab plane": 1.5, "at 8° from a": 3.9}, "hole_density_of_states_mass_mₑ": 1.9, "effective_density_of_valence_states_at_300_K_per_cm3": 6.4e+19, "valence_top_at": "zone-boundary point k = (0.5, 0, −0.5)", "distance_to_the_next_valence_band_eV": 0.32}, "ground_state": {"method": "r²SCAN+rVV10", "program": "dft", "energy_above_hull_meV_per_atom": 18, "magnetic_order": "none"}, "notes_on_the_results": {"notes": ["The remaining notes are on the crystal's structure and ground state.", "At its size, the gap in r²SCAN+rVV10 is typically 20 to 40% too narrow, by our tests, and can be under half the real one."]}, "run_times": {"this_property": ["r²SCAN+rVV10 single point with band energies, 2 runs (8 atoms, 40 k-points): 16 s (bands at 13 k-points) and 36 s (bands at 75 k-points) on 4 vCPUs (Intel Xeon).", "r²SCAN+rVV10 single point with band energies, 4 runs (8 atoms, 40 k-points): from 13 s (bands at 294 k-points) to 22 s (bands at 254 k-points) on 16 vCPUs (Intel Xeon), summing to 71 s.", "BoltzTraP2, band interpolation and Boltzmann transport (8 atoms, 3 bands, 600 irreducible k-points): 23 s on 4 vCPUs (Intel Xeon).", "Together these used 24 vCPU-minutes."]}}